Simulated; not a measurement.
{"series": "A radical breaks one of a surface atom's bonds (the etchant: I; the surface: Ge(110), with one H on each top Ge atom; the site: 1; the atom's end groups at first: I; the atom that the radical attacks: the reacting one; the kind of bond: one to the solid; the earlier steps' gas: HI)", "what_changes": "the number of earlier steps on that atom, and where an atom has unlike bonds the one that breaks", "about": "These values are gathered from the members' own records, and the series may have further members that aren't given here. A pair of members is compared in the methods that have both. The methods disagree on it if two put it in opposite orders, each by more than any stated margin, and it's otherwise too close to tell if one is within that margin. Signs are counted likewise. A percentage is null where the mean size is within the margin. Agreement between methods doesn't show that they're right.", "quantities": [{"quantity": "the reaction energy, in eV", "methods_and_checks": [{"for": ["0, (*Ge)(*GeH)₂GeI, bond to *Ge (a back bond)"], "about": "Plane-wave PAW DFT on slabs in the DFT code, with no zero-point terms. A learned potential proposed the structures, r²SCAN+rVV10 converged them, and any other method is a single point on those. For five abstractions of H from silanes and germane by H or Br atoms in the gas, whose measured activation energies are 0.03 to 0.22 eV, r²SCAN+rVV10 and HSE06-D3(BJ) gave no barrier, and CCSD(T) on r²SCAN+rVV10's paths was 67% too low, so all missed our mark. The highest step of one atom's removal didn't predict the measured activation energies of eight whole etches of Si and SiO₂, and missed our mark. Three of those, all by halogens or their atoms, had a stage for which no path to a stable product was found, and the other five were off by 0.8 eV on average (about 80%). RPBE has no dispersion term, so can put a state that dispersion binds, as it does a large adsorbed molecule, far too high. The methods' agreement is therefore also counted without it. A value “on a cluster” is a hybrid's on the slab, corrected to the named method on a cluster that is cut from it, and so isn't independent of that hybrid's."}, {"for": ["1, (*Ge)(*GeH)GeI₂, bond to *Ge (a back bond)", "1, (*Ge)(*GeH)GeI₂, bond to *GeH (a chain bond)"], "about": "Plane-wave PAW DFT on slabs in the DFT code, with no zero-point terms. A learned potential proposed the structures, r²SCAN+rVV10 converged them, and any other method is a single point on those. For five abstractions of H from silanes and germane by H or Br atoms in the gas, whose measured activation energies are 0.03 to 0.22 eV, r²SCAN+rVV10 and HSE06-D3(BJ) gave no barrier, and CCSD(T) on r²SCAN+rVV10's paths was 67% too low, so all missed our mark. The highest step of one atom's removal didn't predict the measured activation energies of eight whole etches of Si and SiO₂, and missed our mark. Three of those, all by halogens or their atoms, had a stage for which no path to a stable product was found, and the other five were off by 0.8 eV on average (about 80%). RPBE has no dispersion term, so can put a state that dispersion binds, as it does a large adsorbed molecule, far too high. The methods' agreement is therefore also counted without it."}], "members": [{"member": "0, (*Ge)(*GeH)₂GeI, bond to *Ge (a back bond)", "note": "Its own record lists a doubt.", "r²SCAN+rVV10": -0.6, "HSE06-D3(BJ)": -0.65, "rev-vdW-DF2": -0.72, "RPBE": -0.3, "ωB97M-V on a cluster": -0.49}, {"member": "1, (*Ge)(*GeH)GeI₂, bond to *Ge (a back bond)", "note": "Its own record lists a doubt. Earlier steps pressed their atoms into a tight place, and the value includes the relief of any strain there.", "r²SCAN+rVV10": -2.1, "HSE06-D3(BJ)": -2.06, "rev-vdW-DF2": -2.07, "RPBE": -1.98}, {"member": "1, (*Ge)(*GeH)GeI₂, bond to *GeH (a chain bond)", "note": "Other bonds changed too, so its value isn't this step's. Earlier steps pressed their atoms into a tight place, and the value includes the relief of any strain there."}], "agreement": {"margin": 0.03, "all methods but RPBE and ωB97M-V on a cluster": {"on_each_member's_sign": {"agree": 2, "disagree": 0}, "on_each_pair's_order": {"agree": 1, "disagree": 0}}, "all methods": {"on_each_member's_sign": {"agree": 2, "disagree": 0}, "on_each_pair's_order": {"agree": 1, "disagree": 0}}, "HSE06-D3(BJ) against r²SCAN+rVV10": {"on_each_member's_sign": {"agree": 2, "disagree": 0}, "on_each_pair's_order": {"agree": 1, "disagree": 0}, "mean_difference": -0.005, "mean_absolute_difference_as_percent_of_the_mean_size": 3.3, "mean_absolute_difference_in_changes_between_members_as_percent_of_their_mean_size": 6.0}, "rev-vdW-DF2 against r²SCAN+rVV10": {"on_each_member's_sign": {"agree": 2, "disagree": 0}, "on_each_pair's_order": {"agree": 1, "disagree": 0}, "mean_difference": -0.045, "mean_absolute_difference_as_percent_of_the_mean_size": 5.6, "mean_absolute_difference_in_changes_between_members_as_percent_of_their_mean_size": 10.0}, "RPBE against r²SCAN+rVV10": {"on_each_member's_sign": {"agree": 2, "disagree": 0}, "on_each_pair's_order": {"agree": 1, "disagree": 0}, "mean_difference": 0.21, "mean_absolute_difference_as_percent_of_the_mean_size": 15.6, "mean_absolute_difference_in_changes_between_members_as_percent_of_their_mean_size": 12.0}}}]}